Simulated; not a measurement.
{"formula": "CaGd2O4", "space_group": "Cmcm", "property": "a calculation that gave no result", "of": {"calculation": "magnetocrystalline anisotropy", "settings": {"functional": "r2SCAN", "self-consistent": true}}, "method": {"name": "magnetocrystalline anisotropy, for the crystal as relaxed in r²SCAN", "program": "dft"}, "notes": ["The remaining notes are on the crystal's structure and ground state.", "The gap in r²SCAN is typically 20 to 30% too narrow, by our tests.", "r²SCAN can choose the wrong magnetic order, or give one to a crystal that really has none."], "caution": "The crystal's structure or ground state is in some doubt; see the notes after the results.", "structure": {"cell": {"a": 3.344, "b": 11.167, "c": 11.009}, "sites": [["Ca", "4c", 0, 0.1125, 0.25], ["Gd", "8f", 0, 0.368, 0.0753], ["O", "4a", 0, 0, 0], ["O", "4c", 0, 0.4711, 0.25], ["O", "8f", 0, 0.268, 0.6144]], "relaxed_in": "r²SCAN", "starting_structure": "a calculated one from the Materials Project"}, "ground_state": {"method": "r²SCAN", "program": "dft", "energy_above_hull_meV_per_atom": 92, "magnetic_order": "antiferromagnetic"}, "notes_on_the_results": {"notes": ["The anisotropy is not settled, since the spins' response to spin–orbit coupling comes out unstable. An unstable response may be the method's fault, or the calculated collinear order may be no minimum.", "The remaining notes are on the crystal's structure and ground state.", "Another structure of this formula, one from the Materials Project in space group Pnma, lies 17 meV per atom below the crystal.", "In rougher runs, whose k-points may differ, another magnetic order lies only 1.5 meV per Gd above the one that is given, and has a gap in r²SCAN that is about 0.3 eV narrower."]}, "run_times": {"this_calculation": ["r²SCAN single point with force-theorem magnetic anisotropy, stopped by an error, 3 runs (14 atoms, 40 k-points, spin-polarised): 36 to 55 s each on 16 vCPUs (AMD EPYC), summing to 2.2 min."]}}